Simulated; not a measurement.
{"formula": "Ba3GaO", "space_group": "Pnma", "property": "surface energy and work function", "of": {"face": "(0 0 1)", "termination": "2 Ba, with Ba at 1.24 Å beneath it as cut"}, "method": {"name": "r²SCAN+rVV10 on a slab", "program": "dft", "known_error": "In our r²SCAN tests, work functions were 0.2 eV too low on average and up to 0.7 (37 faces of 16 crystals), and five elements' mean surface energies within 21% of measurement; compounds' are untested."}, "notes": ["The surface stress is rough: in our test on one face of a metal, it went from 0.8 to 1.9 N/m with the mesh and the thickness.", "The cut breaks 7.3 Ba–Ga (3.32 to 3.55 Å) and 4.9 Ba–O (2.73 Å) bonds per nm², besides 4.9 Ba–Ga (4.26 Å) contacts, for the two new faces together.", "The slab is bare and stoichiometric. A learned potential (PET-OMat) chose its cut and starting positions, from which r²SCAN+rVV10 relaxed it, with its middle held. A reconstruction may have been missed, and no other thickness was tried."], "values": {"surface_energy_J_per_m2": 0.59, "work_function_eV": 2.17, "tensile_surface_stress_averaged_over_directions_N_per_m": 0.8, "outer_atoms_move_out_from_slab_middle_A": {"Ba": -0.34}}, "structure": {"cell": {"a": 7.641, "b": 10.701, "c": 7.594}, "sites": [["Ba", "4c", 0.005, 0.25, 0.072], ["Ba", "8d", 0.2369, 0.0361, 0.7352], ["Ga", "4c", 0.4851, 0.25, 0.9916], ["O", "4a", 0, 0, 0]], "relaxed_in": "r²SCAN+rVV10", "starting_structure": "a guess, made by putting other elements into another crystal's structure, and relaxing or resizing it with learned potentials", "slab": {"atoms": 40, "thickness_A": 15.2, "surface_cell": {"a": 7.64, "b": 10.7, "gamma": 90.0}}}, "ground_state": {"method": "r²SCAN+rVV10", "program": "dft", "energy_above_hull_meV_per_atom": 0, "magnetic_order": "none"}, "run_times": {"this_property": ["The learned potential PET-OMat, first guess at the structure, which DFT may not use (20 atoms): 13 s on 4 vCPUs (AMD EPYC).", "The learned potential PET-OMat, screening and relaxations of candidate slabs, 3 runs (at most 112 atoms): from 55 s (1 face) to 4.2 min (12 faces) on 16 vCPUs, summing to 7.1 min.", "r²SCAN+rVV10 relaxation in a fixed cell, 4 runs (cell with vacuum, 5 steps): from 41 s (20 atoms, 25 k-points) to 2.1 min (40 atoms, 15 k-points) on 16 vCPUs (AMD EPYC), summing to 5.5 min.", "r²SCAN+rVV10 single point, 8 runs: from 32 s (20 atoms, 432 k-points) to 2.0 min (40 atoms, 32 k-points, cell with vacuum) on 16 vCPUs (AMD EPYC), summing to 8.9 min.", "Together these used 5.8 vCPU-hours.", "These runs were for 4 cuts of its faces together."]}}